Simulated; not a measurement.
{"formula": "Zr5GeSb3", "space_group": "P6_3/mcm", "property": "surface energy and work function", "of": {"face": "(1 0 -1 0)", "termination": "Sb, with Zr at 0.46 Å beneath it as cut"}, "method": {"name": "r²SCAN on a slab", "program": "dft", "known_error": "In our r²SCAN tests, work functions were 0.2 eV too low on average and up to 0.7 (37 faces of 16 crystals), and five elements' mean surface energies within 21% of measurement; compounds' are untested."}, "notes": ["The surface stress is rough: in our test on one face of a metal, it went from 0.8 to 1.9 N/m with the mesh and the thickness.", "The cut breaks 23.6 Zr–Sb (2.96 to 3.04 Å) and 15.7 Zr–Zr (3.55 Å) bonds per nm², for the two new faces together.", "The slab is bare and stoichiometric. A learned potential (PET-OMat) chose its cut and starting positions, from which r²SCAN relaxed it. A reconstruction may have been missed, and no other thickness was tried.", "The values leave out spin–orbit coupling."], "structure": {"cell": {"a": 8.666, "c": 5.867}, "sites": [["Zr", "4d", "1/3", "2/3", 0], ["Zr", "6g", 0.2643, 0, 0.25], ["Ge", "2b", 0, 0, 0], ["Sb", "6g", 0.6057, 0, 0.25]], "relaxed_in": "r²SCAN", "starting_structure": "a calculated one from the Materials Project", "slab": {"atoms": 36, "thickness_A": 15.0, "surface_cell": {"a": 5.87, "b": 8.67, "gamma": 90.0}}}, "values": {"surface_energy_J_per_m2": 1.19, "work_function_eV": 4.13, "tensile_surface_stress_averaged_over_directions_N_per_m": 2.5, "outer_atoms_move_out_from_slab_middle_A": {"Sb": 0.09}}, "ground_state": {"method": "r²SCAN", "program": "dft", "energy_above_hull_meV_per_atom": 0, "magnetic_order": "none"}, "run_times": {"this_property": ["The learned potential PET-OMat, first guess at the structure, which DFT may not use (18 atoms): 9 s on 4 vCPUs (AMD EPYC).", "The learned potential PET-OMat, screening and relaxations of candidate slabs, 3 runs (at most 112 atoms): from 57 s (1 face) to 3.7 min (11 faces) on 16 vCPUs (AMD EPYC), summing to 6.5 min.", "r²SCAN relaxation in a fixed cell, 4 runs (cell with vacuum): from 41 s (36 atoms, 35 k-points, 4 steps) to 6.4 min (108 atoms, 12 k-points, 7 steps) on 16 vCPUs (AMD EPYC), summing to 11 min.", "r²SCAN single point, 8 runs: from 20 s (18 atoms, 588 k-points) to 5.3 min (108 atoms, 24 k-points, cell with vacuum) on 16 vCPUs (AMD EPYC), summing to 14 min.", "Together these used 8.3 vCPU-hours.", "These runs were for 4 cuts of its faces together."]}}